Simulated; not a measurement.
{"formula": "Ba3Pd2In3", "space_group": "Cmcm", "property": "electric field gradients and quadrupole couplings", "method": {"name": "r²SCAN", "program": "our DFT code", "known_error": "In our tests on 74 crystals, 83 quadrupole couplings of various elements lay typically 10% from the measured ones, and within 25% four times in five, though small ones can be far off."}, "notes": ["The gradients are for atoms at rest. Vzz is the tensor's principal value of largest size. A coupling is the size of eQVzz/h, for the isotope's tabulated quadrupole moment Q (Stone, IAEA, INDC(NDS)-0833, 2021). A site's number counts its element's sites in the structure's order.", "Spin–orbit coupling is left out, which can move the gradients at and beside In. In our tests it moved some heavy elements' by next to nothing, and Bi's in Bi₂Se₃ by over half.", "The gradient at Pd is what is left of large parts that cancel. In our repeats of gradients over 0.3 × 10²¹ V/m² that passed our other checks, our DFT code's and VASP's sizes differed by over a quarter at 3 of 36 sites of Pd and 12 of 55 of Pt."], "caution": "Some of these results are doubtful; see the notes after them.", "values": {"sites": {"Ba1": {"Vzz_1e21_V_per_m2": -3.88, "asymmetry": 0.12, "isotope": "137Ba", "quadrupole_coupling_size_MHz": 22.1, "highest_NQR_line_MHz": 11.1}, "Ba2": {"Vzz_1e21_V_per_m2": 7.61, "asymmetry": 0.33, "isotope": "137Ba", "quadrupole_coupling_size_MHz": 43.4, "highest_NQR_line_MHz": 22.1}, "Pd": {"Vzz_1e21_V_per_m2": -7.33, "asymmetry": 0.64, "isotope": "105Pd", "quadrupole_coupling_size_MHz": 117, "highest_NQR_line_MHz": 32.8}, "In1": {"Vzz_1e21_V_per_m2": 13.9, "asymmetry": 0.5, "Vzz_axis": "along a", "isotope": "115In", "quadrupole_coupling_size_MHz": 260, "highest_NQR_line_MHz": 42.5}, "In2": {"Vzz_1e21_V_per_m2": 4.53, "asymmetry": 0.23, "Vzz_axis": "at 63° to its shortest bond (to Pd)", "isotope": "115In", "quadrupole_coupling_size_MHz": 84.6, "highest_NQR_line_MHz": 14.0}}}, "structure": {"cell": {"a": 4.542, "b": 12.445, "c": 17.729}, "sites": [["Ba", "4c", 0, 0.1597, 0.25], ["Ba", "8f", 0, 0.4509, 0.1039], ["Pd", "8f", 0, 0.2565, 0.6132], ["In", "4c", 0, 0.8639, 0.25], ["In", "8f", 0, 0.1744, 0.0365]], "relaxed_in": "r²SCAN", "starting_structure": "a calculated one from the Alexandria database"}, "ground_state": {"method": "r²SCAN", "program": "our DFT code", "energy_above_hull_meV_per_atom": 34, "magnetic_order": "none"}, "notes_on_the_results": {"notes": ["By Löwdin's projections, In1's p orbital along the axis of Vzz holds 0.63 electrons, and the two across it 0.80 each on average; In2's p orbital along the axis of Vzz holds 0.66 electrons, and the two across it 0.68 each on average. These counts move charge from anions to cations, so they compare only between sites with like neighbours, and to about 0.03 electron. In our tests an imbalance of under 0.2 electron followed the gradient poorly.", "At Ba1, Ba2 and Pd, a coarser mesh of k-points may change the gradient by up to a quarter, or by 0.04 × 10²¹ V/m² where it is small."]}, "run_times": {"this_property": ["Our DFT code, r²SCAN single point with electric field gradients, 2 runs (16 atoms): 20 s (192 k-points) and 44 s (450 k-points) on 16 vCPUs (AMD EPYC).", "Our DFT code, r²SCAN single point (16 atoms, 192 k-points): 26 s on 16 vCPUs (AMD EPYC).", "Together these used 24 vCPU-minutes."]}}